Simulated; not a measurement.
{"formula": "Ba2ZnSb2", "space_group": "Ibam", "property": "point defect", "of": {"defect": "Tb on Ba's site"}, "method": {"name": "r²SCAN+rVV10 supercell at one k-point, searched from several starting structures in PBEsol, corrected for its size, and set against HSE06's band edges, with the 4f electrons of Tb held in the core, as many as Tb³⁺ has", "program": "VASP 6.6.1, with our DFT code for the band edges and the permittivity, and pydefect 0.10.1 for the correction", "known_error": "This sort of defect wasn't checked systematically, but donors' levels deeper than 0.1 eV were 0.4 eV from measured ones on average, and anion vacancies' 0.6 eV; any level at which the 4f shell of Tb gains or loses an electron is missing, and so is any charge that needs one; formation energies were 0.5 eV off for Schottky and Frenkel pairs, nearly all in halides, and a like calculation of neutral oxygen vacancies was 0.8 eV off."}, "notes": ["Charges from +1 to −1 were calculated, in a supercell of 50 atoms whose images lie 13.1 Å apart. There, at one mean-value k-point, away from Γ, VASP relaxed eleven defect structures with PBEsol, and then, with r²SCAN+rVV10, the best at each charge that the defect held. A relaxation stops, often at its first step in the second functional, once it is predicted to gain under 4 meV more in the first or 8 meV in the second, and that gain is counted. One that runs out of steps may have up to 50 meV left. The size correction (after Kumagai and Oba) uses a static permittivity of 16 to 23 by axis.", "Only the nearest neighbours are listed, so longer bonds may be left out.", "The remaining notes are on the crystal's structure and ground state.", "Without spin–orbit coupling, a narrow gap in r²SCAN+rVV10 of a compound of Sb, Te, Hg or Tl can be too wide as well as too narrow.", "With spin–orbit coupling a gap in r²SCAN+rVV10 is usually too narrow, so it needn't be nearer the real one than the gap without."], "caution": "Some of these results are doubtful; see the notes after them.", "values": {"host_band_gap_eV": 0.8, "stable_charges": [1, 0], "transition_levels": [{"charges": "+1/0", "above_valence_band_eV": 0.77, "below_conduction_band_eV": 0.03, "kind": "shallow donor"}], "formation_energy_with_fermi_level_at_valence_band_top_eV": {"+1": 0.64, "0": 1.41}, "formation_energy_with_fermi_level_in_mid_gap_eV": 1.03, "growth_for_these_energies": {"favours_the_defect": "most", "chemical_potentials_from_elements_at_0_K_eV": {"Tb": -2.29, "Ba": -2.12}, "in_equilibrium_with": ["solid BaZn₁₃ from the Materials Project", "solid BaZn₂Sb₂ from the Materials Project", "solid TbSb from the Materials Project"]}}, "structure": {"cell": {"a": 7.197, "b": 14.161, "c": 6.966}, "sites": [["Ba", "8j", 0.2038, 0.3632, 0], ["Zn", "4a", 0, 0, 0.25], ["Sb", "8j", 0.2054, 0.1104, 0]], "relaxed_in": "r²SCAN+rVV10", "starting_structure": "a measured one from the Crystallography Open Database"}, "ground_state": {"method": "r²SCAN+rVV10", "program": "our DFT code", "energy_above_hull_meV_per_atom": 0, "magnetic_order": "none"}, "notes_on_the_results": {"notes": ["Aligned by the mean electrostatic potential, HSE06's valence-band top lies 0.15 eV below r²SCAN+rVV10's, and its conduction-band bottom 0.16 eV above r²SCAN+rVV10's, whose gap is 0.48 eV with the supercell's settings. These values leave out spin–orbit coupling, which narrows the ground state's gap by 0.20 eV. Unless it is said below, a deep level stays put while those edges move, so its depth changes by that edge's shift.", "The level (+1/0) is shallow: no deeper state of its electron was found by a search that began in PBEsol, and a hydrogen-like model with a calculated band mass of 0.64 free-electron masses binds it by roughly 0.025 eV.", "At a charge of +1, it has 2 Zn at 3.14 Å, 6 Sb at 3.18 to 3.57 Å and 2 Ba at 4.64 Å, where Ba had 2 Zn at 3.37 Å, 6 Sb at 3.56 to 3.63 Å and 2 Ba at 4.55 Å, and lies 0.3 Å off the site.", "The 4f electrons of Tb are held in the core, so any band edge, level or trapping that they would bring is left out. At a charge of −1 the extra electrons spread widely from each of the search's usual starting structures that settled in PBEsol, whose conduction band lies too low. So four distorted starting structures were relaxed again at a k-point where that band lies 0.13 eV higher. None gave a settled structure with those electrons localised in the gap. A DX centre isn't ruled out.", "With the Fermi level at the valence-band top, the formation energy is 2.84 eV at a charge of −1. By these runs that charge is never stable, and in a larger cell the defect may not keep it."]}, "run_times": {"this_property": ["Our DFT code, r²SCAN single point, 2 runs (10 atoms): 12 s (32 k-points) and 15 s (128 k-points) on 4 vCPUs (AMD EPYC).", "Our DFT code, r²SCAN single point with band energies (10 atoms, 72 k-points, bands at 80 k-points): 10 s on 16 vCPUs (AMD EPYC).", "Our DFT code, r²SCAN single point with band energies, 2 runs (10 atoms): 9 s (48 k-points, bands at 4 k-points) and 18 s (72 k-points, bands at 22 k-points) on 4 vCPUs.", "Our DFT code, HSE06 single point with band energies (10 atoms, 48 k-points, bands at 2 k-points): 3.6 min on 16 vCPUs (AMD EPYC).", "Our DFT code, r²SCAN DFPT Γ-point phonons, permittivity and Born charges with their ground state (10 atoms, 128 k-points, further k-points of its own for the field's response): 8.3 min on 4 vCPUs (Intel Xeon 6975P-C).", "pydefect, finite-size charge corrections, 12 runs: 2 to 3 s each on 4 vCPUs (AMD EPYC), summing to 32 s.", "Its runs, timed or not, include those on the perfect crystal, and any on an element, but not those behind its hull of competing phases."]}}